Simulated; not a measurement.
{"formula": "Cs2S", "space_group": "P6_3/mmc", "property": "orbital make-up of the electronic states", "method": {"name": "r²SCAN+rVV10, with Löwdin's projections of the states", "program": "our DFT code", "known_error": "In our tests on 61 crystals, our DFT code and VASP agreed within 0.05 eV on a centre and 1 point on a share nine times in ten, but another choice of orbitals often changes a share by 10 to 60% of itself, and typically moves a centre by 0.1 eV, or by 0.3 for an early metal's d and 0.7 for a metal's p."}, "notes": ["Our DFT code projects the states on free atoms' orbitals, made orthogonal by Löwdin's method, and our own script averages over energy, so counts and shares are approximate.", "A shell's centre is the mean energy of the middle 80% of its filled states, over all its element's atoms, and its marks are the means around their 10% and 90% points. Its count includes its share of the bonds, so a formally empty shell has one too.", "Energies are from the valence-band top, and states are counted down to −17 eV. A shell may have gaps between its marks, so its centre is a mean and needn't be a level. Weight in a distant band can pull a mark far out, and the centre too.", "The shares of the highest filled and the lowest empty state are means over any states that are degenerate with them. Those within 0.3 eV can differ, since a flatter band nearby can outweigh that state.", "The empty d shell of Cs isn't projected on, so the other atoms' shares take in part of that weight.", "These states are calculated without spin–orbit coupling, which would split Cs 5p.", "The remaining notes are on the crystal's structure and ground state.", "A real form can lie above another if it is made at high pressure or temperature. DFT can also misrank two forms, as r²SCAN puts rutile above anatase, and hcp Co above bcc.", "The gap in r²SCAN+rVV10 is typically 20 to 30% too narrow, by our tests."], "caution": "Some of these results are doubtful; see the notes after them.", "values": {"filled_shells": {"Cs 5p": {"electrons_per_atom": 5.9, "centre_eV": -8.74, "lower_mark_eV": -9.8, "upper_mark_eV": -7.9}, "S 3p": {"electrons_per_atom": 5.4, "centre_eV": -0.53, "lower_mark_eV": -0.8, "upper_mark_eV": -0.2}}, "shares_within_0.3_eV_of_the_valence_band_top_percent": {"S 3p": 91, "the rest": 9}, "shares_within_0.3_eV_of_the_conduction_band_bottom_percent": {"S 3p": 2, "the rest": 98}, "shares_of_the_highest_filled_state_percent": {"S 3p": 95, "the rest": 5}, "shares_of_the_lowest_empty_state_percent": {"the rest": 100}}, "structure": {"cell": {"a": 5.787, "c": 7.624}, "sites": [["Cs", "2a", 0, 0, 0], ["Cs", "2c", "1/3", "2/3", 0.25], ["S", "2d", "1/3", "2/3", 0.75]], "relaxed_in": "r²SCAN+rVV10", "starting_structure": "a calculated one from the Materials Project"}, "ground_state": {"method": "r²SCAN+rVV10", "program": "our DFT code", "energy_above_hull_meV_per_atom": 34, "magnetic_order": "none"}, "notes_on_the_results": {"notes": ["The highest energy at which Cs 5p holds most of the states is −7.73 eV, and the next band begins 6.75 eV above that.", "The rest of the states lies in shells that aren't named, such as most elements' outer s, or in no orbital, as between the atoms. At the conduction-band bottom it is so large that the named shells are a poor description. Most metals' empty p shells aren't projected on, so their neighbours' counts and shares take in part of that weight.", "The remaining notes are on the crystal's structure and ground state.", "The crystal lies 34 meV per atom above another structure of this formula, a measured one (COD 1525329) in space group Pnma."]}, "run_times": {"this_property": ["Our DFT code, r²SCAN+rVV10 single point with density of states (6 atoms, 100 k-points, 968-point k-mesh for the density of states): 7 s on 16 vCPUs (AMD EPYC)."]}}